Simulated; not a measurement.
{"formula": "Sc3Co2", "space_group": "C2/m", "property": "relaxed structure and formation energy", "method": {"name": "r²SCAN", "program": "dft", "known_error": "On magnetic metals in our tests, it missed measured formation enthalpies by 0.08 eV per atom and volumes by 2% on average. Its competing phases and elements may have used any of our builds. Put on one zero, their energies agreed within 0.13 meV per atom in nine of ten, but about one magnetic run in fifty ended in another state."}, "notes": ["A learned potential took the relaxation's first steps, and DFT finished it. No distortion of lower symmetry was looked for, except any that an order of spins or orbitals brings, so the crystal may be unstable against one.", "The hull is built from a list of measured and predicted phases of these elements, in the same method. Most of those were relaxed by a learned potential and then loosely by DFT, which in a few left the potential's cell as it was.", "In our tests the cohesive energies of 22 transition metals missed by 0.4 eV per atom on average, and a compound carries its elements' errors in proportion.", "The states at the Fermi level are averaged over about 0.1 eV.", "A label such as Sc1 counts that element's sites, in the structure's order.", "The formation energy is relative to hcp Sc (ferromagnetic in r²SCAN, unlike the real metal; the moments lower that metal by about 40 meV per Sc atom) and ferromagnetic fcc Co (lower in r²SCAN than its usual form).", "r²SCAN puts the magnetic metals Cr, Fe and Co too low in energy beside many of their compounds, so one that has been made can seem unstable, most of all where that element is among its competing phases. In our tests, the formation energies of CoSb, Co₂P, Zr₂Co, HfCo₂, FeGe, FeSi and Cr₃Si lay about 0.1 to 0.2 eV per atom above measured ones, but those of Pt's alloys with Cr or Fe (CrPt₃, FePt, FePt₃ and Fe₃Pt) lay about as far below.", "r²SCAN can give a metal moments that are too large, or that the real one lacks, and can choose the wrong order."], "structure": {"cell": {"a": 13.387, "b": 3.32, "c": 8.797, "beta": 112.29}, "sites": [["Sc", "4i", 0.1009, 0, 0.1933], ["Sc", "4i", 0.36, 0, 0.108], ["Sc", "4i", 0.3642, 0, 0.4705], ["Co", "4i", 0.0265, 0, 0.6551], ["Co", "4i", 0.2467, 0, 0.7765]], "relaxed_in": "r²SCAN", "before_relaxation": {"source": "a calculated one, made by putting other elements into a structure from the Materials Project or the Crystallography Open Database and relaxing it with the learned potential PET-OMat", "space_group": "C2/m", "cell": {"a": 12.438, "b": 3.65, "c": 8.469, "beta": 111.42}, "sites": [["Sc", "4i", 0.1066, 0, 0.1815], ["Sc", "4i", 0.364, 0, 0.1177], ["Sc", "4i", 0.3669, 0, 0.5026], ["Co", "4i", 0.0353, 0, 0.651], ["Co", "4i", 0.2412, 0, 0.7519]]}}, "values": {"formation_energy_eV_per_atom": -0.132, "energy_above_hull_meV_per_atom": 105, "cohesive_energy_eV_per_atom": 4.44, "band_gap_eV": 0.0, "states_at_fermi_level_per_eV_per_atom": 0.56, "unenhanced_sommerfeld_coefficient_mJ_per_K2_per_mol_of_atoms": 1.33, "density_g_per_cm3": 4.64, "volume_Å3_per_atom": 18.09, "magnetic_order": "antiferromagnetic", "kind_of_order_is_decided_in_this_method": true, "net_moment_μB_per_formula_unit": 0.0, "dimensions_of_bonding": 3, "is_polar": false, "nearest_neighbours_Å": {"Sc–Co": 2.53}, "neighbours": {"Sc1": "3 Co (1 at 2.53 and 2 at 2.56 Å) and 10 Sc at 3.27 to 3.45 Å", "Sc2": "5 Co (2 at 2.63, 2 at 2.65 and 1 at 2.73 Å) and 9 Sc at 3.17 to 3.45 Å", "Sc3": "6 Co (2 at 2.69, 2 at 2.71 and 2 at 2.73 Å) and 9 Sc at 3.17 to 3.69 Å [1 more Co at 3.60 Å]", "Co1": "7 Sc at 2.53 to 2.73 Å and 2 Co at 2.55 and 2.73 Å", "Co2": "7 Sc at 2.56 to 2.73 Å and 1 Co at 2.73 Å"}, "lowest_mixture_of_other_formulas": [{"formula": "ScCo", "space_group": "Pm-3m", "share_of_atoms": 0.8, "formation_energy_eV_per_atom": -0.295, "structure_is_from": "the Materials Project"}, {"formula": "Sc", "share_of_atoms": 0.2}], "energy_above_that_mixture_meV_per_atom": 105}, "notes_on_the_results": {"notes": ["Another structure of this formula, one built by analogy in space group Pnnm, lies 8 meV per atom above the crystal."]}, "run_times": {"relaxation_and_ground_state": ["The learned potential PET-OMat, first guess at the structure, which DFT may not use (10 atoms): 8 s on 4 vCPUs (AMD EPYC).", "r²SCAN single point, 2 runs (10 atoms, spin-polarised): 17 s (60 k-points) and 1.8 min (525 k-points) on 4 vCPUs (Intel Xeon 6975P-C).", "r²SCAN single point (10 atoms, 648 k-points, spin-polarised): 28 s on 16 vCPUs (AMD EPYC).", "r²SCAN relaxation, 2 runs (10 atoms, 225 k-points, spin-polarised): 39 s (11 steps) and 39 s (3 steps) on 16 vCPUs.", "r²SCAN single point (10 atoms, 288 k-points, light settings): 21 s on 4 vCPUs (AMD EPYC).", "r²SCAN single point, 43 runs (spin-polarised): from 12 s to 1.8 min (both of those: 20 atoms, 144 k-points, light settings) on 16 vCPUs, summing to 24 min.", "r²SCAN relaxation, 6 runs (spin-polarised): from 47 s (10 atoms, 225 k-points, 6 steps) to 4.4 min (20 atoms, 120 k-points, 13 steps) on 16 vCPUs (AMD EPYC), summing to 13 min.", "r²SCAN single point (10 atoms, 288 k-points, spin-polarised, light settings): 3.0 min on 16 vCPUs (AMD EPYC).", "r²SCAN single point with band energies (10 atoms, 480 k-points, bands at 342 k-points, spin-polarised): 90 s on 16 vCPUs (AMD EPYC).", "Together these used 12 vCPU-hours."]}}